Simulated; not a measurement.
{"formula": "Sc2Rh5AlB2", "space_group": "P4/mbm", "property": "Seebeck coefficient against doping and temperature", "of": {"carriers": "holes"}, "method": {"name": "Boltzmann equation at a constant relaxation time, on HSE06's bands with spin–orbit coupling, as our own script fitted them to its levels and r²SCAN's", "program": "The DFT code and BoltzTraP2 26.3.1", "known_error": "In our tests on five undoped semimetals at 300 K, it had the wrong sign in two, and missed the measured coefficients by 8 to 79 μV/K, while it gave another, Fe₂VAl, a false gap of about 1 eV. In later tests with the DFT code on ScAs and WSi₂, whose bands overlap by over 1 eV, it had the right signs, and missed their small coefficients by up to 7 μV/K. Our only test on a doped crystal whose bands overlap by over 0.1 eV in r²SCAN was Cu₃SbSe₄, which is really a semiconductor, and there it missed measured coefficients by up to 370 μV/K."}, "notes": ["BoltzTraP2 interpolated the bands from 609 k-points that symmetry leaves distinct, and misses further points near the edges by about 6 meV.", "Each mass is that of one parabolic band with as many holes and the same conductivity or Seebeck coefficient. Those are of the holes alone, and count the undoped crystal's own among them.", "The values without an axis are for grains of all orientations side by side.", "While one sign of carrier conducts, the coefficient depends on how the relaxation time changes with energy, and not on its length. The second set of values has scattering in proportion to the density of states, which in doped crystals missed measurements by more, nearly always falling short, and sometimes had the wrong sign. Among undoped semimetals it had the measured sign in CoSi, NbP, NbAs, TaAs and ScAs, but on r²SCAN's bands not in Fe₂VAl.", "Doping only moves the Fermi level in the static crystal's bands, which is crude at 10²¹ per cm³. Phonon drag and polarons are left out, and whether the crystal can be so doped or so heated isn't calculated."], "caution": "Some of these results are doubtful; see the notes after them.", "values": {"net_doping_per_cm3": [1e+18, 1e+19, 1e+20, 1e+21], "seebeck_coefficient_microvolt_per_K": {"300 K": [24, 24, 23, 11], "600 K": [36, 36, 35, 23], "900 K": [36, 36, 36, 32]}, "seebeck_coefficient_with_scattering_by_density_of_states_microvolt_per_K": {"300 K": [-4, -4, -5, -16], "600 K": [-15, -15, -15, -22], "900 K": [-27, -27, -26, -26]}, "seebeck_coefficient_by_axis_microvolt_per_K": {"a": {"300 K": [36, 36, 34, 19], "600 K": [64, 63, 61, 42], "900 K": [82, 81, 79, 62]}, "c": {"300 K": [15, 15, 14, 4], "600 K": [16, 16, 15, 6], "900 K": [4, 4, 4, 5]}}, "conductivity_over_relaxation_time_1e18_per_ohm_m_s": {"300 K": [160, 160, 160, 180], "600 K": [150, 150, 150, 170], "900 K": [140, 140, 140, 160]}, "conductivity_over_relaxation_time_by_axis_1e18_per_ohm_m_s": {"a": {"300 K": [100, 100, 110, 130], "600 K": [95, 95, 98, 120], "900 K": [87, 88, 90, 110]}, "c": {"300 K": [260, 260, 270, 290], "600 K": [250, 250, 250, 270], "900 K": [250, 250, 250, 260]}}, "undoped_seebeck_coefficient_microvolt_per_K": {"300 K": 24, "600 K": 36, "900 K": 36}, "undoped_seebeck_coefficient_with_scattering_by_density_of_states_microvolt_per_K": {"300 K": -4, "600 K": -15, "900 K": -27}, "undoped_seebeck_coefficient_by_axis_microvolt_per_K": {"a": {"300 K": 36, "600 K": 64, "900 K": 82}, "c": {"300 K": 15, "600 K": 16, "900 K": 4}}, "undoped_conductivity_over_relaxation_time_1e18_per_ohm_m_s": {"300 K": 160, "600 K": 150, "900 K": 140}, "undoped_conductivity_over_relaxation_time_by_axis_1e18_per_ohm_m_s": {"a": {"300 K": 100, "600 K": 95, "900 K": 87}, "c": {"300 K": 260, "600 K": 250, "900 K": 250}}, "undoped_carriers_of_each_sign_per_cm3": {"300 K": 9.6e+20, "600 K": 1e+21, "900 K": 1.1e+21}, "fermi_level_below_the_valence_band_top_eV": {"300 K": [0.32, 0.32, 0.33, 0.38], "600 K": [0.3, 0.31, 0.31, 0.37], "900 K": [0.29, 0.29, 0.29, 0.35]}, "conductivity_mass_in_electron_masses": {"300 K": [0.33, 0.33, 0.34, 0.42], "600 K": [0.38, 0.38, 0.39, 0.46], "900 K": [0.45, 0.45, 0.46, 0.53]}, "seebeck_mass_in_electron_masses": {"300 K": [1.6, 1.6, 1.6, 1.4], "600 K": [1.5, 1.5, 1.5, 1.5], "900 K": [1.5, 1.5, 1.5, 1.6]}, "highest_power_factor_over_relaxation_time_1e10_W_per_m_K2_s": {"300 K": 9.1, "600 K": 19, "900 K": 19}, "doping_at_that_power_factor_per_cm3": {"300 K": 1e+17, "600 K": 1e+17, "900 K": 2e+20}, "seebeck_coefficient_at_that_power_factor_microvolt_per_K": {"300 K": 24, "600 K": 36, "900 K": 36}, "overlap_of_these_bands_eV": 0.53}, "structure": {"cell": {"a": 9.282, "c": 3.036}, "sites": [["Sc", "4g", 0.1751, 0.6751, 0], ["Rh", "2c", 0, 0.5, 0.5], ["Rh", "8j", 0.0707, 0.2163, 0.5], ["Al", "2a", 0, 0, 0], ["B", "4g", 0.3757, 0.8757, 0]], "relaxed_in": "r²SCAN", "starting_structure": "a calculated one from the Materials Cloud three-dimensional crystals database, as copied in the data set Massive Atomic Diversity"}, "ground_state": {"method": "r²SCAN", "program": "dft", "energy_above_hull_meV_per_atom": 0, "magnetic_order": "none"}, "notes_on_the_results": {"notes": ["The bands are r²SCAN's, corrected by a fit to HSE06's own levels at 63 k-points. Near the edges the fit misses a point that is left out of it by about 19 meV, on average.", "The bands have an overlap of 0.53 eV, against an overlap of 0.40 eV in r²SCAN with spin–orbit coupling. A narrow gap or an overlap can change much with the method, and these results with it.", "Within 0.3 eV of their top, the valence bands have maxima at a point near k = (0.5, 0.5, 0.4) (2 valleys, shared by 2 bands), at a point near k = (0, 0, 0.32) (2 valleys, 0.19 eV lower) and at a point near k = (0, 0, 0.33) (2 valleys, 0.25 eV lower). Here k is in the reciprocal axes of the conventional cell. Near the valence band's top the fit misses one of HSE06's own levels by 46 meV, so a valley there may be only the fit's, and the holes' masses and coefficients may be well off. Near the conduction band's bottom the fit misses one of HSE06's own levels by 38 meV. Valleys with a barrier of under 15 meV between them count as one.", "If the real crystal has a gap, even HSE06 may leave it too narrow or closed, since the structure was relaxed without one, which can move the bonds that set it.", "The undoped crystal's own electrons and holes change the coefficient by 10 μV/K or more up to 10²¹ per cm³ at 300 K, up to 10²¹ at 600 K and up to 10²¹ at 900 K, and the second set's often at heavier doping and lower temperature too. Those values hang on the overlap, and on giving electrons and holes the same relaxation time.", "The undoped values hang on the overlap, and the coefficient above all on the assumption that electrons and holes have the same relaxation time. At 300, 600 and 900 K the two sets disagree even in its sign, so the bands alone don't settle it.", "The highest power factor is sought among the dopings of 10¹⁷ to 10²¹ per cm³ that give the coefficient the carriers' own sign, and leave the Fermi level within 0.5 eV of the overlap. At 300 and 600 K it is still rising at one of those limits. At 300, 600 and 900 K its coefficient is under 100 μV/K in size, so the carriers' own conduction of heat would leave a poor thermoelectric."]}, "run_times": {"this_property": ["r²SCAN+SOC single point with band energies, 15 runs (20 atoms, 224 k-points): from 37 s (bands at 27 k-points) to 69 s (bands at 61 k-points) on 16 vCPUs, summing to 13 min.", "Gaussian-process model of a hybrid's correction to the bands, 5 runs: 3 to 5 s each on 4 vCPUs (AMD EPYC), summing to 18 s.", "HSE06+SOC single point with band energies, 9 runs (20 atoms, 20 k-points, bands at 6 k-points, light settings): 79 s to 2.2 min each on 32 vCPUs (AMD EPYC), summing to 14 min.", "BoltzTraP2, band interpolation and Boltzmann transport (20 atoms, 22 bands, 609 irreducible k-points): 16 s on 4 vCPUs (AMD EPYC).", "BoltzTraP2, band interpolation and search for valleys (20 atoms, 22 bands, 609 irreducible k-points): 13 s on 4 vCPUs (AMD EPYC).", "Together these used 11 vCPU-hours."]}}